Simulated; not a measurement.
{"formula": "HfRuGa2", "space_group": "P2_1/m", "property": "Mössbauer parameters", "of": {"nucleus": "99Ru"}, "method": {"name": "r²SCAN", "program": "dft", "known_error": "In our tests its isomer shifts missed 11 measured ones by 0.06 mm/s on average, of a range of 1.9."}, "notes": ["The parameters are for atoms at rest. Velocities are for the γ ray of 89.4 keV. The coupling is eQVzz, for the excited level's tabulated quadrupole moment Q of +231 mb (Stone, IAEA, INDC(NDS)-0833, 2021).", "The isomer shift is against Ru metal, from the density at the nucleus by a straight line that is fitted to the measured shifts of 11 sites. Four of those are complex ions, which we calculated in salts of our own choice. We haven't compared this nucleus's calculated couplings with measured ones.", "Spin–orbit coupling is left out, which can move the gradients at and beside Hf. In our tests it moved some heavy elements' by next to nothing, and Bi's in Bi₂Se₃ by over half."], "values": {"sites": {"Ru": {"isomer_shift_mm_per_s": -0.33, "quadrupole_coupling_mm_per_s": 0.45, "Vzz_1e21_V_per_m2": 5.8, "asymmetry": 0.21, "Vzz_axis": "along b"}}}, "structure": {"cell": {"a": 4.334, "b": 6.077, "c": 5.223, "beta": 109.49}, "sites": [["Hf", "2e", 0.0618, 0.25, 0.1556], ["Ru", "2e", 0.859, 0.25, 0.6051], ["Ga", "4f", 0.4097, 0.0459, 0.7398]], "relaxed_in": "r²SCAN", "starting_structure": "a calculated one from the Alexandria database"}, "ground_state": {"method": "r²SCAN", "program": "dft", "energy_above_hull_meV_per_atom": 82, "magnetic_order": "none"}, "notes_on_the_results": {"notes": ["By Löwdin's projections, Ru's d orbitals hold 7.49 electrons, and dxy + dx²−y² − (dxz + dyz)/2 − dz² is +0.10, with z along the axis of Vzz. These counts move charge from anions to cations, so they compare only between sites with like neighbours, and to about 0.03 electron. A positive imbalance makes Vzz more positive, but uneven p orbitals, which aren't counted, often outweigh it."]}, "run_times": {"this_property": ["r²SCAN single point with electric field gradients, 2 runs (8 atoms): 26 s (1,512 k-points) and 38 s (3,120 k-points) on 16 vCPUs (AMD EPYC).", "r²SCAN single point (8 atoms, 640 k-points): 15 s on 16 vCPUs (AMD EPYC).", "Together these used 21 vCPU-minutes."]}}